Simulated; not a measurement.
{"material": "amorphous SiO₂/largely crystalline HfO₂ with an oxide layer of 75% V and 25% Zr", "family": "dipole layers between amorphous silica and largely crystalline hafnia", "design": {"dopant": "Zr", "codopant": "V", "share": 75}, "added_cations_1e14_per_cm2": {"V": 5.44, "Zr": 1.81}, "method": "Learned potentials made this structure. NEP89 quenched the two films, and PET-MAD relaxed them, and then, with every mass set to 25 u, melted the middle of the stack at 5000 K, held it at 3200 K for 4.5 ps, cooled it to 1400 K in 9 ps and then to 100 K, and relaxed it. r²SCAN at 500 eV (PAW, Γ point, dipole correction) then relaxed it for up to 12 steps, towards 0.12 eV/Å. Atoms tagged 0 stayed where the potentials put them, and those tagged 2 moved as one body. The undoped stacks' and crystalline oxides' values were calculated beforehand in the DFT code, with the same PAW files. A threshold shift is the vacuum step of a blank, which is the same stack with a layer of HfO₂, less this stack's.", "check_against_measurements": "This method missed its check: for six elements, differences between mean shifts were 0.32 V off, where 0.25 was allowed and predicting no change gives 0.44. That supports a large change's direction, and not its size. The other quantities are unchecked. No measured shift was compared for V. No measured shift was compared for Zr.", "limits": "There is no silicon channel, gate metal or fixed charge, and the layer was put at the interface by hand. The potentials have no explicit long-range electrostatics. PET-MAD's energies favour large dipoles more than r²SCAN's do, so it probably exaggerates differences between layers. The slab's free faces can set its gap. The melt's height is fixed by an assumed volume for each oxide, which the added thickness mostly repeats.", "note": "This is one small glass. Its step scatters from glass to glass by 0.6 to 1.2 V, depending on the layer, so only the mean of many is a prediction. A state's shares are as the DFT code divides it among the atoms, and another division would give other shares.", "zero_of_the_shifts": "The blank only adds HfO₂ to HfO₂, which should shift nothing, yet its vacuum step lies 0.26 ± 0.05 V from that of the stack with no layer, for an unknown cause. So the zero of these shifts is unsure by about that much, and those from the blank were mostly more negative than the measured ones. This layer's mean shift is negative from the blank and positive from the stack with no layer, so the calculation doesn't show which way it moves a threshold.", "threshold_shift_of_all_cells_V": {"mean": -0.141, "standard_error": 0.065, "cells": 125, "mean_from_the_stack_with_no_layer": 0.126}, "r2SCAN": {"vacuum_step_hafnia_less_silica_eV": -1.829, "slab_gap_eV": 2.39, "highest_filled_state_shares": {"Si": 0.03, "O": 0.95, "Hf": 0.0, "V": 0.02, "Zr": 0.01}, "lowest_empty_state_shares": {"Si": 0.0, "O": 0.23, "Hf": 0.02, "V": 0.75, "Zr": 0.0}, "threshold_shift_V": 0.202, "largest_force_left_eV_per_angstrom": 0.092, "dopants": {"V": {"effective_coordination_number": 3.77, "oxygen_bond_angstrom": 1.728, "share_of_its_oxygens_on_Si": 0.2, "share_of_its_oxygens_on_Hf": 0.68}, "Zr": {"effective_coordination_number": 5.46, "oxygen_bond_angstrom": 2.082, "share_of_its_oxygens_on_Si": 0.25, "share_of_its_oxygens_on_Hf": 0.67}}, "Si_O_Si_bridges": 42, "oxygens_on_one_Si": 12, "O_O_bonds": 0}, "structure_from_the_learned_potentials": {"cell_angstrom": [10.5, 10.5, 30.0], "elements": "Si Si O O Si O O Si O Si Si Si O O O O Si Si O O O O Si O O O O O Si O Si O O O O O Si O Si O Si O O O O O O O O O Si O Si Si Si Si O Si O O O O O Si Si O O O O O O Si O O O O O O Hf O O O O O Hf O O Hf O Hf O O Hf O O O Hf Hf O Hf Hf O O Hf O O O O Hf Hf O Hf Hf Hf O O O O Hf O O O O O O O Hf O Hf Hf O O Hf O O O O Hf Hf Hf O Hf O O O V O O O O O O V V O O O O O O V O O O O V O Zr O Zr V", "tags": "100111101110010111010010101001011010100111000111111010001110000100111010112212212112222221111121121222211212222121211112221111112122212121211122111111111111111111111111111", "positions_angstrom": [[6.722, 7.141, 12.964], [10.06, 7.42, 6.427], [2.42, 7.739, 7.566], [3.487, 8.14, 9.988], [0.266, 8.61, 12.465], [0.714, 3.512, 9.596], [6.64, 4.974, 10.513], [6.4, 3.985, 6.974], [5.491, 0.766, 13.337], [1.706, 1.504, 12.153], [7.972, 9.96, 16.275], [7.18, 6.887, 6.121], [9.618, 8.591, 7.479], [5.5, 3.775, 12.548], [2.889, 2.609, 8.49], [0.191, 9.733, 9.719], [10.232, 3.408, 10.885], [7.954, 4.652, 9.646], [6.654, 5.325, 6.031], [10.119, 4.682, 11.891], [2.307, 5.9, 5.77], [6.117, 7.909, 5.39], [5.578, 3.854, 10.96], [0.992, 3.598, 6.964], [4.219, 4.175, 10.129], [8.722, 7.001, 5.562], [10.499, 7.161, 11.824], [6.251, 1.048, 8.538], [8.091, 9.01, 7.844], [10.445, 6.684, 17.903], [3.432, 8.661, 8.416], [2.112, 0.791, 10.725], [9.508, 9.532, 11.925], [0.709, 1.144, 8.411], [6.687, 8.773, 12.935], [4.889, 4.062, 7.543], [9.375, 6.081, 11.548], [2.571, 5.163, 8.244], [4.986, 8.916, 6.016], [1.669, 8.997, 11.737], [1.509, 0.126, 9.37], [8.389, 0.874, 10.352], [0.806, 8.001, 5.523], [0.138, 6.085, 7.188], [6.625, 2.439, 6.393], [7.896, 0.725, 17.344], [6.188, 2.419, 10.576], [8.107, 6.498, 12.495], [8.757, 3.36, 10.205], [8.895, 5.953, 9.978], [3.111, 8.322, 11.572], [2.778, 10.134, 8.409], [9.215, 9.962, 10.378], [1.266, 2.675, 8.299], [3.678, 4.028, 8.61], [6.469, 0.862, 6.913], [6.259, 6.587, 14.447], [5.642, 9.943, 12.414], [4.222, 4.802, 17.036], [7.447, 4.266, 8.173], [7.717, 10.283, 6.857], [4.834, 8.659, 7.622], [3.55, 8.438, 5.329], [6.772, 1.03, 10.077], [1.484, 5.181, 7.019], [7.299, 7.582, 7.607], [0.27, 2.208, 11.821], [8.138, 9.135, 9.456], [2.106, 7.897, 17.009], [5.354, 0.035, 5.988], [4.183, 9.244, 12.339], [2.321, 7.546, 5.951], [9.928, 2.03, 18.521], [2.404, 2.324, 18.889], [3.584, 4.372, 24.62], [6.03, 7.867, 24.668], [10.398, 9.528, 18.911], [6.35, 6.115, 22.856], [7.466, 0.867, 23.135], [5.796, 3.535, 15.44], [3.629, 6.112, 22.659], [5.282, 1.868, 17.671], [4.902, 8.052, 20.7], [8.883, 9.614, 22.659], [7.467, 4.366, 23.142], [8.837, 7.867, 24.616], [3.583, 0.868, 24.611], [2.218, 7.864, 23.137], [6.025, 0.862, 24.66], [9.139, 2.56, 20.476], [5.35, 6.605, 12.259], [2.942, 7.004, 12.583], [3.799, 9.725, 20.465], [0.838, 0.738, 16.808], [8.831, 0.869, 24.612], [5.605, 5.899, 19.86], [3.692, 6.188, 20.547], [10.131, 6.115, 24.245], [2.415, 7.836, 20.908], [2.218, 4.366, 23.142], [4.883, 9.613, 24.239], [6.348, 2.617, 22.853], [1.103, 9.616, 22.857], [1.35, 10.097, 15.133], [8.182, 5.842, 16.265], [6.029, 4.362, 24.671], [2.412, 0.798, 21.028], [8.877, 2.62, 22.659], [4.88, 6.113, 24.247], [2.215, 0.867, 23.14], [3.628, 2.623, 22.661], [9.169, 6.054, 20.626], [7.47, 7.864, 23.141], [3.452, 2.538, 20.507], [1.099, 6.114, 22.85], [3.55, 2.351, 15.599], [2.754, 4.417, 21.02], [5.07, 3.489, 19.825], [6.544, 0.846, 19.104], [8.835, 4.372, 24.617], [3.631, 9.612, 22.655], [1.098, 2.615, 22.85], [4.925, 0.911, 20.38], [7.732, 7.809, 21.053], [10.311, 7.68, 20.553], [5.806, 7.273, 17.417], [4.752, 8.957, 16.549], [4.069, 7.018, 15.522], [10.13, 9.614, 24.246], [6.372, 7.863, 19.371], [0.78, 7.863, 24.667], [0.774, 0.867, 24.669], [4.88, 2.615, 24.246], [7.594, 4.539, 20.969], [0.778, 4.363, 24.667], [5.107, 9.526, 18.502], [3.587, 7.866, 24.61], [9.106, 9.569, 20.53], [10.129, 2.616, 24.244], [1.268, 7.969, 19.058], [10.285, 0.872, 20.715], [6.031, 5.64, 16.227], [6.354, 9.614, 22.848], [8.877, 6.117, 22.659], [8.531, 8.514, 16.852], [6.478, 4.298, 19.512], [9.549, 2.797, 15.948], [7.546, 9.534, 19.228], [0.479, 8.643, 14.064], [3.807, 4.912, 13.969], [1.453, 0.649, 13.52], [1.696, 5.408, 16.196], [9.645, 1.492, 16.807], [8.877, 6.899, 17.36], [6.043, 10.346, 10.904], [6.674, 4.545, 17.874], [2.698, 6.304, 18.79], [3.259, 9.809, 15.585], [2.973, 2.427, 12.545], [7.476, 2.658, 19.316], [4.636, 3.058, 16.641], [9.254, 0.066, 15.477], [8.063, 6.558, 18.899], [2.443, 9.666, 18.991], [7.74, 0.806, 20.963], [2.788, 6.293, 16.872], [10.1, 4.33, 20.433], [4.561, 2.507, 13.691], [6.44, 9.663, 15.816], [1.111, 0.818, 19.077], [4.19, 6.429, 13.671]]}, "structure_after_r2SCAN": {"cell_angstrom": [10.5, 10.5, 30.0], "elements": "Si Si O O Si O O Si O Si Si Si O O O O Si Si O O O O Si O O O O O Si O Si O O O O O Si O Si O Si O O O O O O O O O Si O Si Si Si Si O Si O O O O O Si Si O O O O O O Si O O O O O O Hf O O O O O Hf O O Hf O Hf O O Hf O O O Hf Hf O Hf Hf O O Hf O O O O Hf Hf O Hf Hf Hf O O O O Hf O O O O O O O Hf O Hf Hf O O Hf O O O O Hf Hf Hf O Hf O O O V O O O O O O V V O O O O O O V O O O O V O Zr O Zr V", "tags": "100111101110010111010010101001011010100111000111111010001110000100111010112212212112222221111121121222211212222121211112221111112122212121211122111111111111111111111111111", "positions_angstrom": [[6.59, 7.08, 12.89], [10.06, 7.42, 6.427], [2.42, 7.739, 7.566], [3.438, 8.145, 9.983], [0.174, 8.657, 12.446], [0.697, 3.552, 9.56], [6.604, 4.992, 10.48], [6.4, 3.985, 6.974], [5.448, 0.738, 13.31], [1.665, 1.55, 12.055], [7.368, 9.835, 16.114], [7.18, 6.887, 6.121], [9.618, 8.591, 7.479], [5.536, 3.771, 12.538], [2.889, 2.609, 8.49], [0.172, 9.724, 9.702], [10.21, 3.468, 10.843], [7.927, 4.683, 9.634], [6.654, 5.325, 6.031], [10.101, 4.73, 11.863], [2.307, 5.9, 5.77], [6.117, 7.909, 5.39], [5.567, 3.86, 10.942], [0.992, 3.598, 6.964], [4.197, 4.178, 10.134], [8.722, 7.001, 5.562], [10.386, 7.216, 11.821], [6.251, 1.048, 8.538], [8.091, 9.01, 7.844], [10.125, 6.714, 17.546], [3.432, 8.661, 8.416], [2.094, 0.772, 10.688], [9.456, 9.608, 11.901], [0.709, 1.144, 8.411], [6.61, 8.714, 12.912], [4.889, 4.062, 7.543], [9.301, 6.104, 11.542], [2.571, 5.163, 8.244], [4.986, 8.916, 6.016], [1.613, 9.012, 11.782], [1.494, 0.106, 9.342], [8.375, 0.9, 10.299], [0.806, 8.001, 5.523], [0.138, 6.085, 7.188], [6.625, 2.439, 6.393], [7.328, 0.528, 17.263], [6.159, 2.418, 10.567], [8.003, 6.445, 12.482], [8.73, 3.4, 10.2], [8.851, 5.992, 9.965], [3.041, 8.32, 11.557], [2.778, 10.134, 8.409], [9.194, 9.99, 10.343], [1.266, 2.675, 8.299], [3.678, 4.028, 8.61], [6.469, 0.862, 6.913], [6.027, 6.489, 14.334], [5.593, 9.908, 12.395], [3.85, 4.635, 16.898], [7.447, 4.266, 8.173], [7.717, 10.283, 6.857], [4.834, 8.659, 7.622], [3.55, 8.438, 5.329], [6.752, 1.031, 10.075], [1.484, 5.181, 7.019], [7.299, 7.582, 7.607], [0.233, 2.247, 11.742], [8.12, 9.136, 9.452], [2.236, 7.738, 17.051], [5.354, 0.035, 5.988], [4.127, 9.223, 12.325], [2.321, 7.546, 5.951], [9.33, 1.779, 18.399], [1.876, 2.116, 18.748], [3.105, 4.141, 24.482], [5.55, 7.635, 24.53], [9.947, 9.3, 18.793], [5.87, 5.884, 22.718], [6.986, 0.636, 22.997], [5.521, 3.364, 15.422], [3.149, 5.88, 22.521], [4.804, 1.604, 17.505], [4.422, 7.829, 20.595], [8.403, 9.383, 22.521], [6.987, 4.135, 23.004], [8.357, 7.636, 24.478], [3.104, 0.636, 24.473], [1.738, 7.633, 22.999], [5.545, 0.631, 24.522], [8.607, 2.345, 20.327], [5.236, 6.577, 12.132], [2.832, 6.959, 12.492], [3.323, 9.522, 20.336], [0.284, 0.581, 16.658], [8.351, 0.638, 24.474], [5.162, 5.68, 19.782], [3.232, 5.953, 20.424], [9.651, 5.883, 24.106], [1.958, 7.613, 20.748], [1.738, 4.135, 23.004], [4.403, 9.381, 24.101], [5.868, 2.386, 22.715], [0.623, 9.384, 22.719], [1.138, 10.213, 15.01], [7.823, 5.727, 16.127], [5.549, 4.13, 24.533], [1.914, 0.585, 20.892], [8.397, 2.389, 22.521], [4.4, 5.882, 24.109], [1.735, 0.635, 23.002], [3.148, 2.391, 22.523], [8.704, 5.827, 20.491], [6.99, 7.633, 23.003], [2.946, 2.328, 20.352], [0.619, 5.883, 22.712], [3.249, 2.216, 15.39], [2.274, 4.189, 20.912], [4.458, 3.332, 19.476], [6.054, 0.557, 18.996], [8.355, 4.141, 24.479], [3.151, 9.381, 22.517], [0.618, 2.384, 22.712], [4.418, 0.738, 20.248], [7.281, 7.561, 20.929], [9.88, 7.415, 20.383], [5.402, 7.039, 17.36], [4.174, 8.692, 16.528], [3.833, 6.811, 15.382], [9.65, 9.383, 24.108], [5.918, 7.632, 19.284], [0.3, 7.631, 24.529], [0.294, 0.635, 24.531], [4.4, 2.384, 24.108], [7.104, 4.296, 20.824], [0.298, 4.131, 24.529], [4.653, 9.309, 18.476], [3.107, 7.634, 24.472], [8.657, 9.334, 20.4], [9.649, 2.384, 24.106], [0.862, 7.779, 18.912], [9.785, 0.666, 20.597], [5.717, 5.505, 16.094], [5.874, 9.382, 22.71], [8.397, 5.886, 22.521], [8.081, 8.43, 16.63], [5.964, 4.055, 19.367], [9.036, 2.686, 15.872], [7.114, 9.279, 19.103], [0.292, 8.71, 14.058], [3.693, 4.784, 13.808], [1.347, 0.73, 13.412], [1.343, 5.351, 16.048], [9.077, 1.319, 16.628], [8.498, 6.845, 17.175], [6.035, 10.336, 10.901], [6.315, 4.416, 17.784], [2.169, 5.942, 18.699], [2.951, 9.808, 15.499], [2.951, 2.448, 12.413], [6.875, 2.419, 19.241], [4.263, 2.855, 16.527], [8.521, 0.102, 15.264], [7.743, 6.458, 18.722], [1.963, 9.506, 18.86], [7.253, 0.551, 20.825], [2.528, 5.988, 16.839], [9.602, 4.093, 20.272], [4.514, 2.483, 13.585], [5.86, 9.435, 15.736], [0.571, 0.626, 18.943], [4.064, 6.319, 13.553]]}, "run_times": ["melt and quench of 2 cells with the learned potential PET-MAD, 64 runs (171 atoms): 2,370 to 6,006 s each on 4 vCPUs (AMD EPYC, Intel Xeon).", "r²SCAN relaxation, 128 runs (171 atoms): 114 to 1,258 s each on 16 vCPUs (AMD EPYC, Intel Xeon).", "HSE06 single point, 3 runs (171 atoms): 1,173 to 1,382 s each on 16 vCPUs (Intel Xeon)."]}